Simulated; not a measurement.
{"formula": "Mn2IBr3", "space_group": "P-3m1", "property": "a calculation that gave no result", "of": {"calculation": "magnetocrystalline anisotropy", "settings": {"functional": "r2SCAN", "self-consistent": false}}, "method": {"name": "magnetocrystalline anisotropy, for the crystal as relaxed in r²SCAN+U+rVV10 (U = 1.7 eV on Mn)", "program": "dft"}, "notes": ["The remaining notes are on the crystal's structure and ground state.", "In our tests on five chlorides and bromides, the gap in r²SCAN with a U was up to 1.5 eV too narrow.", "With spin–orbit coupling a gap in r²SCAN+U+rVV10 is usually too narrow, so it needn't be nearer the real one than the gap without.", "r²SCAN+U+rVV10 can choose the wrong magnetic order, or give one to a crystal that really has none."], "caution": "The crystal's structure or ground state is in some doubt; see the notes after the results.", "structure": {"cell": {"a": 7.861, "c": 6.486}, "sites": [["Mn", "1a", 0, 0, 0], ["Mn", "3e", 0.5, 0, 0], ["I", "2d", "1/3", "2/3", 0.2717], ["Br", "6i", 0.1665, 0.8335, 0.7709]], "relaxed_in": "r²SCAN+U+rVV10 (U = 1.7 eV on Mn)", "starting_structure": "a calculated one from the Alexandria database"}, "ground_state": {"method": "r²SCAN+U+rVV10", "program": "dft", "energy_above_hull_meV_per_atom": 7, "magnetic_order": "antiferromagnetic"}, "notes_on_the_results": {"notes": ["The anisotropy is not settled, since the spins' response to spin–orbit coupling comes out unstable. An unstable response may be the method's fault, or the calculated collinear order may be no minimum.", "The remaining notes are on the crystal's structure and ground state.", "The ground state's band edges weren't searched for again with spin–orbit coupling, so its gap with that may be too wide."]}, "run_times": {"this_calculation": ["r²SCAN single point with force-theorem magnetic anisotropy, stopped by an error, 3 runs (24 atoms, 18 k-points, spin-polarised): 74 s to 3.5 min each on 16 vCPUs (Intel Xeon), summing to 7.1 min."]}}